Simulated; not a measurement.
{"formula": "Pb2HgO2(SO4)", "space_group": "P-1", "property": "relaxed structure and formation energy", "method": {"name": "r²SCAN+rVV10", "program": "dft", "known_error": "On crystals of molecules or chains in our tests, it missed measured formation enthalpies by 0.07 eV per atom and volumes by 3% on average. Its competing phases and elements may have used any of our builds. Put on one zero, their energies agreed within 0.13 meV per atom in nine of ten, but about one magnetic run in fifty ended in another state."}, "notes": ["The values with spin–orbit coupling rest on a further run, with no atom moved. All the others leave it out. In our tests on four compounds of Pb, formation energies lay 0.12 eV per atom below measured enthalpies on average without the coupling, and 0.03 below with it.", "The hull is built from a list of measured and predicted phases of these elements, in the same method. Most of those were relaxed by a learned potential and then loosely by DFT, which in a few left the potential's cell as it was.", "Without spin–orbit coupling, which lowers free atoms of Tl, Pb, Bi and Po, the cohesive energy is too high.", "A label such as Pb1 counts that element's sites, in the structure's order.", "Our list of phases has no other structure of this formula, so none was compared.", "The gap in r²SCAN+rVV10 is typically 20 to 30% too narrow, by our tests."], "caution": "Some of these results are doubtful; see the notes after them.", "structure": {"cell": {"a": 6.449, "b": 7.037, "c": 7.637, "alpha": 98.6, "beta": 91.23, "gamma": 110.35}, "sites": [["Pb", "2i", 0.1817, 0.2541, 0.4243], ["Pb", "2i", 0.208, 0.2635, 0.8937], ["Hg", "2i", 0.3207, 0.7905, 0.3424], ["S", "2i", 0.2992, 0.7433, 0.8259], ["O", "2i", 0.0631, 0.8902, 0.3571], ["O", "2i", 0.1332, 0.5532, 0.7224], ["O", "2i", 0.1914, 0.8966, 0.8754], ["O", "2i", 0.3783, 0.688, -0.0111], ["O", "2i", 0.417, 0.2991, 0.6636], ["O", "2i", 0.5121, 0.1718, 0.2808]], "relaxed_in": "r²SCAN+rVV10", "before_relaxation": {"source": "a calculated one from the Open Quantum Materials Database", "space_group": "P-1", "cell": {"a": 6.49, "b": 7.12, "c": 7.549, "alpha": 90.75, "beta": 92.07, "gamma": 112.72}, "sites": [["Pb", "2i", 0.1923, 0.2568, 0.3911], ["Pb", "2i", 0.2235, 0.2441, 0.8732], ["Hg", "2i", 0.3086, 0.7933, 0.362], ["S", "2i", 0.2928, 0.7269, 0.8531], ["O", "2i", 0.0528, 0.8918, 0.365], ["O", "2i", 0.1627, 0.5614, 0.721], ["O", "2i", 0.1731, 0.8661, 0.8786], ["O", "2i", 0.3148, 0.6318, 0.0244], ["O", "2i", 0.4324, 0.298, 0.63], ["O", "2i", 0.4788, 0.1558, 0.21]]}}, "values": {"formation_energy_eV_per_atom": -1.347, "energy_above_hull_meV_per_atom": 0, "cohesive_energy_eV_per_atom": 4.06, "band_gap_eV": 2.98, "gap_is_direct": false, "least_direct_gap_eV": 3.13, "density_g_per_cm3": 7.71, "volume_Å3_per_atom": 16.01, "magnetic_order": "none", "formation_energy_with_spin_orbit_eV_per_atom": -1.288, "band_gap_with_spin_orbit_eV": 2.89, "least_direct_gap_with_spin_orbit_eV": 3.02, "dimensions_of_bonding": 1, "is_polar": false, "nearest_neighbours_Å": {"S–O": 1.48, "Hg–O": 2.0, "Pb–O": 2.23}, "neighbours": {"Pb1": "5 O (4 at 2.26 to 2.62 and 1 at 2.96 Å) [2 more O at 3.07 to 3.08 Å]", "Pb2": "6 O at 2.23 to 2.77 Å [1 more O at 3.13 Å]", "Hg": "4 O (2 at 2.00 to 2.02 and 2 at 2.65 to 2.76 Å, the nearest two 178° apart) [HgO₄, with angles of 74 to 178°; 2 more O at 2.99 to 3.05 Å]", "S": "4 O (2 at 1.48 and 2 at 1.49 Å)", "O1": "1 Hg at 2.02 Å and 3 Pb (1 at 2.37 and 2 at 2.41 Å)", "O2": "1 S at 1.49 Å and 2 Pb at 2.75 and 2.96 Å", "O3": "1 S at 1.48 Å and 1 Pb at 2.53 Å (S–O–Pb 148°)", "O4": "1 S at 1.49 Å, 2 Pb at 2.69 and 2.77 Å and 1 Hg at 2.76 Å", "O5": "1 Hg at 2.00 Å and 2 Pb at 2.23 and 2.26 Å", "O6": "1 S at 1.48 Å, 1 Pb at 2.62 Å and 1 Hg at 2.65 Å"}, "shortest_distances_of_other_pairs_Å": {"Hg–Hg": 3.57, "Pb–Pb": 3.57, "Pb–Hg": 3.65}, "lowest_mixture_of_other_formulas": [{"formula": "Pb2O(SO4)", "space_group": "C2/m", "share_of_atoms": 0.8, "formation_energy_eV_per_atom": -1.566, "structure_is_from": "the Materials Project"}, {"formula": "HgO", "space_group": "Pnma", "share_of_atoms": 0.2, "formation_energy_eV_per_atom": -0.448, "structure_is_from": "the Materials Project"}], "energy_above_that_mixture_meV_per_atom": -4}, "notes_on_the_results": {"notes": ["DFT reaches this structure both by itself and after a learned potential has taken the relaxation's first steps. No distortion of lower symmetry was looked for, except any that an order of spins or orbitals brings, so the crystal may be unstable against one.", "The crystal's relaxation moved far from the starting structure.", "Through its 5 O, Pb1 shares a face with 1 Pb, edges with 1 Pb and 1 Hg, and corners with 1 Pb (Pb–O–Pb 115°), 2 Hg and 2 S. Through its 6 O, Pb2 shares a face with 1 Pb, edges with 1 Pb, 1 Hg and 1 S, and corners with 1 Pb (Pb–O–Pb 115°), 2 Hg and 2 S. Through its 4 O, Hg shares edges with 2 Pb, and corners with 4 Pb and 2 S. Through its 4 O, S shares an edge with 1 Pb, and corners with 4 Pb and 2 Hg.", "The strongest bonds, judged by their lengths, form chains, and the shortest contact between those is Pb–O at 2.69 Å.", "The formation energy is relative to fcc Pb, solid Hg, orthorhombic S₈ and O₂ molecules.", "No moments survive from a start with parallel spins.", "The band gap is indirect, from a point near k = (0.52, −0.21, 0.01) to the zone-boundary point k = (0, 0.5, 0). The least direct gap lies at the zone-boundary point k = (0, 0.5, 0). Here k is in the reciprocal axes of the conventional cell."]}, "run_times": {"relaxation_and_ground_state": ["The learned potential PET-MAD, first guess at the structure, which DFT may not use (20 atoms): 17 s on 4 vCPUs (AMD EPYC).", "r²SCAN+rVV10 single point, 2 runs (20 atoms, 36 k-points, spin-polarised): 9 to 10 s each on 16 vCPUs (AMD EPYC).", "r²SCAN+rVV10 single point (20 atoms, 3×3×3 k-mesh): 23 s on 4 vCPUs (Intel Xeon).", "r²SCAN+rVV10 relaxation, 4 runs (20 atoms): from 9 s (3×3×3 k-mesh, 5 steps) to 22 s (36 k-points, 12 steps) on 16 vCPUs (AMD EPYC), summing to 60 s.", "r²SCAN+rVV10 single point with band energies, 3 runs (20 atoms, 36 k-points): from 5 s (bands at 15 k-points) to 32 s (bands at 125 k-points) on 16 vCPUs, summing to 47 s.", "r²SCAN+rVV10+SOC single point with band energies (20 atoms, 3×3×3 k-mesh, bands at 14 k-points): 35 s on 16 vCPUs (Intel Xeon).", "Together these used 46 vCPU-minutes."]}}